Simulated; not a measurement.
{"formula": "Ca3(BO3)As", "space_group": "P6_3/mmc", "property": "lattice thermal conductivity", "of": {"temperature_K": 600}, "method": {"name": "the phonons' Boltzmann equation with three-phonon, four-phonon and isotope scattering, and wave-like tunnelling between branches, on forces from r²SCAN", "program": "The DFT code, phono3py 4.13 and FourPhonon 1.3, with our own scripts for the force constants", "known_error": "In our test of r²SCAN near 300 K on 7 crystals with such strongly damped phonons, it was typically a factor of 1.4 from the measured value, and mostly too low."}, "notes": ["The crystal is taken as perfectly ordered, and any mixing of its elements on one kind of site, as in a solid solution, would usually lower the conductivity, and greatly if their masses differ widely.", "The conductivity is a mean over directions, for the perfect lattice as it is at 0 K, whether or not that survives to this temperature.", "The force constants were fitted to the forces in 54 randomly displaced supercells, with Born charges found by perturbation theory with r²SCAN.", "The strongest bonds set the cubic forces' share, which says little of a loosely held atom.", "The carriers' medians are weighted by the heat that each mode carries, and that of the free path needn't be the product of the other two. These medians follow whichever modes still carry the heat, so more scattering can raise them.", "Branches are counted from the lowest at each wavevector.", "The phonons' mesh has 405 wavevectors, and a listed mode's share of the heat is that of all its equivalent wavevectors together. The modes nearest Γ also stand for the longer waves that the mesh misses, so their shares, and those of the lowest frequencies, depend on the mesh. The four-phonon rates are sampled at random, so the lifetime and share of a mode that is scattered mostly that way can be far off.", "Tunnelling between branches is in the conductivity, and is left out of the shares of the heat and of the medians.", "An element's sites are numbered in the order in which the structure lists them.", "Wavevectors q are in the reciprocal axes of the conventional cell.", "The remaining notes are on the crystal's structure and ground state.", "The gap in r²SCAN is typically 20 to 30% too narrow, by our tests."], "caution": "Some of these results are doubtful; see the notes after them.", "values": {"conductivity_W_per_m_K": 1.7, "conductivity_by_axis_W_per_m_K": {"a": 1.7, "b": 1.7, "c": 1.7}, "isotopically_pure_conductivity_W_per_m_K": 1.7, "conductivity_in_100_nm_grains_W_per_m_K": 1.5, "conductivity_by_axis_within_one_100_nm_grain_W_per_m_K": {"a": 1.6, "b": 1.6, "c": 1.3}, "frequency_below_which_heat_is_carried_in_100_nm_grains_cm-1": {"50%": 79, "90%": 219}, "percent_of_heat_by_the_lowest_three_branches_in_100_nm_grains": 54, "lattice_thermal_diffusivity_mm2_per_s": 0.76, "isochoric_heat_capacity_MJ_per_m3_K": 2.22, "heat_carriers": {"median_free_path_nm": 7.6, "median_speed_km_per_s": 3.1, "median_lifetime_ps": 2.4, "percent_of_heat_capacity_that_carries_half_the_heat": 0.98}, "frequency_below_which_heat_is_carried_cm-1": {"50%": 69, "90%": 203}, "percent_of_heat_by_frequency_cm-1": {"0 to 50": 27, "50 to 100": 44, "100 to 150": 13, "150 to 200": 6, "200 to 250": 5, "250 to 300": 3, "over 300": 3}, "percent_of_heat_by_branch": {"1": 23, "2": 14, "3": 22, "4": 5, "5": 8, "6": 5, "7 to 48": 23}, "modes_that_carry_the_most_heat": [{"branch": 3, "at": "q = (0, 0, 1/5)", "equivalent_wavevectors": 2, "frequency_cm-1": 32, "speed_km_per_s": 5.7, "lifetime_ps": 34, "percent_of_heat": 8.2}, {"branch": 1, "at": "q = (1/9, 0, 1/5)", "equivalent_wavevectors": 12, "frequency_cm-1": 37, "speed_km_per_s": 3.6, "lifetime_ps": 7.9, "percent_of_heat": 5.6}, {"branch": 3, "at": "q = (1/9, 0, 1/5)", "equivalent_wavevectors": 12, "frequency_cm-1": 64, "speed_km_per_s": 5.6, "lifetime_ps": 2.8, "percent_of_heat": 5.1}, {"branch": 3, "at": "q = (1/9, 0, 0)", "equivalent_wavevectors": 6, "frequency_cm-1": 58, "speed_km_per_s": 6.0, "lifetime_ps": 3.1, "percent_of_heat": 4.0}, {"branch": 1, "at": "q = (1/9, 0, 0)", "equivalent_wavevectors": 6, "frequency_cm-1": 29, "speed_km_per_s": 3.4, "lifetime_ps": 8.6, "percent_of_heat": 3.4}, {"branch": 5, "at": "q = (1/9, 0, 2/5)", "equivalent_wavevectors": 12, "frequency_cm-1": 79, "speed_km_per_s": 4.9, "lifetime_ps": 2.3, "percent_of_heat": 2.4}, {"branch": 2, "at": "q = (1/9, 0, 2/5)", "equivalent_wavevectors": 12, "frequency_cm-1": 52, "speed_km_per_s": 3.4, "lifetime_ps": 4.3, "percent_of_heat": 2.1}, {"branch": 2, "at": "q = (1/9, 0, 0)", "equivalent_wavevectors": 6, "frequency_cm-1": 36, "speed_km_per_s": 3.8, "lifetime_ps": 4.0, "percent_of_heat": 2.1}], "heat_capacity_weighted_anharmonic_linewidth_percent_of_frequency": 6.6, "that_linewidth_without_four_phonon_scattering_percent": 3.7, "cubic_forces_at_classical_thermal_displacements_percent_of_harmonic": 20, "four_phonon_percent_of_heat_carrying_phonons_scattering": 18, "tunnelling_percent_of_conductivity": 23}, "structure": {"cell": {"a": 5.072, "c": 12.116}, "sites": [["Ca", "2b", 0, 0, 0.25], ["Ca", "4f", "1/3", "2/3", 0.6057], ["B", "2c", "1/3", "2/3", 0.25], ["As", "2a", 0, 0, 0], ["O", "6h", 0.4891, 0.9782, 0.25]], "relaxed_in": "r²SCAN", "starting_structure": "a calculated one, made by putting other elements into a structure from the Materials Project or the Crystallography Open Database and relaxing it with the learned potential PET-OMat"}, "ground_state": {"method": "r²SCAN", "program": "dft", "energy_above_hull_meV_per_atom": 0, "magnetic_order": "none"}, "notes_on_the_results": {"notes": ["The conductivity would be 24% higher without four-phonon scattering, and unchanged in the relaxation-time approximation.", "Our own correction for the longest sound waves, which phono3py's mesh samples poorly, gives 9% of the conductivity.", "The grains' walls are taken to scatter every phonon. The conductivity in grains includes 0.39 W/(m K) of tunnelling, which was calculated again with the walls' scattering added to the modes' widths. The values by axis within one grain include tunnelling.", "Tunnelling isn't calculated again for the mean values without four-phonon scattering and with one isotope of each element, but is held at 0.39 W/(m K).", "By the fitted force constants, the lowest optical mode at Γ is 82 cm⁻¹, moving the atoms mostly perpendicular to c, with 65% of its kinetic energy on Ca (38% on Ca2 and 27% on Ca1) and 28% on O; and the lowest mode of the waves that double the cell, at A, is 46 cm⁻¹, moving the atoms mostly perpendicular to c, with 47% of its kinetic energy on Ca (31% on Ca2 and 16% on Ca1), 30% on As and 19% on O. A mode can be low because its atoms are heavy, so these shares needn't show which atom is held most loosely.", "At 600 K its phonons are strongly damped. Heat then also shifts their frequencies, which is left out, and can change the value by a third or more.", "A separate calculation of its harmonic spectrum, by frozen waves, found no imaginary mode at its own wavevectors."]}, "run_times": {"this_property": ["Drawing of randomly displaced supercells: 2 s on 4 vCPUs (AMD EPYC).", "r²SCAN single point, 32 runs: from 12 s (48 atoms, 3 k-points) to 37 s (80 atoms, 2 k-points) on 4 vCPUs (AMD EPYC), summing to 11 min.", "r²SCAN single point, 26 runs: from 8 s (48 atoms, 2×2×2 k-mesh) to 22 s (80 atoms, 2×2×2 k-mesh) on 16 vCPUs (AMD EPYC), summing to 4.9 min.", "r²SCAN DFPT permittivity and Born charges with their ground state (16 atoms, 81 k-points, further k-points of its own for the field's response): 19 s on 16 vCPUs (AMD EPYC).", "phono3py and FourPhonon, phonon Boltzmann transport with three-phonon scattering and randomly sampled four-phonon processes, after a fit of force constants to given forces (16 atoms, 405 three-phonon q-points): 2.2 min on 16 vCPUs (AMD EPYC).", "Together these used 2.7 vCPU-hours."]}}